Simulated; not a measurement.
{"formula": "HfMo2O8", "space_group": "C2/c", "property": "point defect", "of": {"defect": "O vacancy", "site": ["O", "8f", 0.1333, 0.4629, 0.6639]}, "method": {"name": "r²SCAN supercell at one k-point, searched from several starting structures in PBEsol, corrected for its size, and set against HSE06's band edges", "program": "VASP 6.6.1, with our DFT code for the band edges and the permittivity, and pydefect 0.10.1 for the correction", "known_error": "Seven anion vacancies' levels were 0.6 eV from measured ones on average; formation energies were 0.5 eV off for Schottky and Frenkel pairs, nearly all in halides, and a like calculation of neutral oxygen vacancies was 0.8 eV off."}, "notes": ["Only the nearest neighbours are listed, so longer bonds may be left out. In such a compound of Mo, HSE06's gap may be too wide as well as too narrow, and the levels' depths err with it. The edges' error also passes into the formation energies of charged states, and of those with a shallow or localised carrier.", "The remaining notes are on the crystal's structure and ground state.", "In a wide-gap oxide of Ti, V, Nb, Ta, Mo or W, the gap in r²SCAN is typically 0 to 15% below the measured edge of absorption, by our tests."], "caution": "Some of these results are doubtful; see the notes after them.", "values": {"host_band_gap_eV": 4.38, "stable_charges": [2, 1, 0], "further_charges_may_be_stable": true, "transition_levels": [{"charges": "+2/+1", "above_valence_band_eV": 2.43, "below_conduction_band_eV": 1.95, "kind": "electron localised at the defect"}, {"charges": "+1/0", "above_valence_band_eV": null, "below_conduction_band_eV": null}], "formation_energy_with_fermi_level_at_valence_band_top_eV": {"+2": -4.22, "+1": -1.79, "0": null}, "formation_energy_with_fermi_level_in_mid_gap_eV": 0.15, "growth_for_these_energies": {"favours_the_defect": "most", "chemical_potentials_from_elements_at_0_K_eV": {"O": -1.52}, "in_equilibrium_with": ["solid HfO₂ from the Materials Project", "solid Mo₉O₂₆ from the Materials Project"]}, "opposite_growth": {"chemical_potentials_from_elements_at_0_K_eV": {"O": -1.1}, "in_equilibrium_with": ["O₂ gas at 1000 K and 1 bar"], "adds_to_formation_energy_eV": 0.42}, "unpaired_electrons": {"+2": 0, "+1": 1}, "capture_of_a_carrier": {"charge_before": 1, "captures": "hole", "zero_phonon_line_eV": 2.43, "relaxation_energy_eV": 0.95, "mean_phonon_energy_meV": 80, "huang_rhys_factor": 11.9, "classical_barrier_to_nonradiative_capture_eV": 0.57, "emission_peak_if_radiative_eV": 1.47, "emission_width_at_300_K_eV": 0.68}}, "structure": {"cell": {"a": 11.453, "b": 7.882, "c": 7.444, "beta": 122.28}, "sites": [["Hf", "4e", 0, 0.0192, 0.25], ["Mo", "8f", 0.2179, 0.278, 0.7577], ["O", "8f", 0.0931, 0.1127, 0.58], ["O", "8f", 0.1333, 0.4629, 0.6639], ["O", "8f", 0.1451, 0.2034, 0.2873], ["O", "8f", 0.1534, 0.1644, 0.9381]], "relaxed_in": "r²SCAN", "starting_structure": "a calculated one from the Materials Project"}, "ground_state": {"method": "r²SCAN", "program": "our DFT code", "energy_above_hull_meV_per_atom": 0, "magnetic_order": "none"}, "notes_on_the_results": {"notes": ["Charges from +2 to 0 were calculated, in a supercell of 88 atoms whose images lie 10.8 Å apart. There, at one mean-value k-point, away from Γ, VASP relaxed seven defect structures with PBEsol, and then, with r²SCAN, the best at each charge that the defect held. A relaxation stops, often at its first step in the second functional, once it is predicted to gain under 4 meV more in the first or 8 meV in the second, and that gain is counted. One that runs out of steps may have up to 50 meV left. The size correction (after Kumagai and Oba) uses a static permittivity of 10.8 to 15.3 by axis. Of three sites it is on the one that is lowest at a charge of +2, by 0.10 and 1.09 eV in PBEsol. Its other charges were started only there, and on another site its levels may differ. Of the four sites that O has, only three were calculated.", "Aligned by the mean electrostatic potential, HSE06's valence-band top lies 0.68 eV below r²SCAN's, and its conduction-band bottom 0.38 eV above r²SCAN's, whose gap is 3.31 eV with the supercell's settings. These values leave out spin–orbit coupling, which hardly changes the ground state's gap. Unless it is said below, a deep level stays put while those edges move, so its depth changes by that edge's shift.", "At the level (+2/+1) the electron is localised on a single Mo (one with 6 O neighbours). Its energy is taken from the orbital that it fills, in the distorted cell with that orbital empty, since r²SCAN would spread it out, and moves with the conduction-band bottom from r²SCAN to HSE06. The level (+1/0) isn't given: a further electron may well be held like the one before it, but this method can't show how deeply. It isn't known whether the defect can turn negative.", "At a charge of +2, one Mo atom nearby moves 1.1 Å away from the site, and then has 5 O at 1.75 to 2.01 Å. At a charge of +1 the defect has the localised electron. 65% of its orbital is on one Mo. The Mo's 6 bonds to O, of 1.75 to 2.13 Å, lengthen by between 0.01 and 0.08 Å.", "At a charge of +1 the defect can capture a hole from the valence-band top, which frees 2.43 eV. The atoms then move, by 1.9 amu^½ Å in mass-weighted distance, and give 0.95 eV to phonons, so the emission peaks at 1.47 eV. Of that relaxation, 0.54 eV is the correction for the cell's size, mostly for the ions' polarisation beyond it. The motion and its forces are only those within the cell. By the forces that set off that motion, the phonons' mean energy is 80 meV, and so the Huang–Rhys factor is 12. That makes the band 0.65 eV wide at half its height in the cold, and 0.68 eV at 300 K. The two states' parabolas cross 0.57 eV up, which is the classical barrier to capture without light. Any error in HSE06's gap passes into these energies. Stiff modes rule the phonons' mean energy, so the Huang–Rhys factor is a lower bound. The hole is taken from its band's edge, though by this method it first traps itself in this crystal, by 0.54 eV, which would lower the zero-phonon line by as much. In our tests in GaN, this method's emission peaks were 0.15 to 0.9 eV too low.", "These further numbers aren't settled. A state at a charge of 0 isn't counted, since this method can't put a further, loosely held electron on the same footing as the trapped first one. If it is counted, then by r²SCAN's own states, at +2, +1 and 0, without the trapped one, (+1/0) lies 0.78 eV below the conduction-band bottom.", "By this method an electron also traps itself in the perfect crystal, by 0.57 eV, so no more than the rest of its depth binds it to the defect.", "These numbers aren't settled, and are only for information. With the Fermi level at the valence-band top, the formation energy came out at 2.44 eV or less at a charge of 0. A bound isn't a run's energy, but that of the next charge with a weakly bound carrier added.", "O₂ is taken as no richer than at 1000 K and 1 bar, and all else is at 0 K. With the Fermi level less than 2.11 eV above the valence-band top its energy is below zero, so it would form until it had pushed the Fermi level back.", "Another form of this crystal is 3 meV per atom lower, so this one may be unstable to a distortion that this supercell can't hold."]}, "run_times": {"this_property": ["Our DFT code, r²SCAN single point (22 atoms, 36 k-points): 14 s on 4 vCPUs (AMD EPYC).", "Our DFT code, HSE06 single point with band energies (22 atoms, 3×3×3 k-mesh, bands at 3 k-points): 88 s on 16 vCPUs (AMD EPYC).", "Our DFT code, r²SCAN single point with band energies (22 atoms, 75 k-points, bands at 4 k-points): 17 s on 4 vCPUs (AMD EPYC).", "Our DFT code, r²SCAN DFPT Γ-point phonons, permittivity and Born charges with their ground state (22 atoms, 36 k-points, further k-points of its own for the field's response): 57 s on 16 vCPUs (AMD EPYC).", "pydefect, finite-size charge corrections, 11 runs: 2 to 3 s each on 4 vCPUs, summing to 24 s.", "Its runs, timed or not, include those on the perfect crystal, and any on an element, but not those behind its hull of competing phases."]}}